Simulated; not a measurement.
{"formula": "C9H19O5P", "space_group": "P-1", "property": "orbital make-up of the electronic states", "method": {"name": "r²SCAN+rVV10, with Löwdin's projections of the states", "program": "our DFT code", "known_error": "In our tests on 61 crystals, our DFT code and VASP agreed within 0.05 eV on a centre and 1 point on a share nine times in ten, but another choice of orbitals often changes a share by 10 to 60% of itself, and typically moves a centre by 0.1 eV, or by 0.3 for an early metal's d and 0.7 for a metal's p."}, "notes": ["Our DFT code projects the states on free atoms' orbitals, made orthogonal by Löwdin's method, and our own script averages over energy, so counts and shares are approximate.", "A shell's centre is the mean energy of the middle 80% of its filled states, over all its element's atoms, and its marks are the means around their 10% and 90% points. Its count includes its share of the bonds, so a formally empty shell has one too.", "What a shell has below the lowest energy that is counted, as in the 2s bands of N, O and F, is left out, so its count can be short.", "Energies are from the valence-band top, and states are counted down to −12 eV. A shell may have gaps between its marks, so its centre is a mean and needn't be a level. Weight in a distant band can pull a mark far out, and the centre too.", "The shares of the highest filled and the lowest empty state are means over any states that are degenerate with them. Those within 0.3 eV can differ, since a flatter band nearby can outweigh that state.", "The rest of the states lies in shells that aren't named, such as most elements' outer s, or in no orbital, as between the atoms.", "The remaining notes are on the crystal's structure and ground state.", "In a crystal of molecules, the gap in r²SCAN+rVV10 was typically 35 to 45% narrower than by G₀W₀ in our tests."], "structure": {"cell": {"a": 6.324, "b": 8.035, "c": 11.1, "alpha": 69.11, "beta": 76.87, "gamma": 82.61}, "sites": [["C", "2i", 0.0224, 0.4053, 0.3334], ["C", "2i", 0.0345, 0.222, 0.438], ["C", "2i", 0.2302, 0.4422, 0.2284], ["C", "2i", 0.2259, 0.2034, 0.5047], ["C", "2i", 0.4278, 0.9154, 0.2108], ["C", "2i", 0.4362, 0.4081, 0.2888], ["C", "2i", 0.4373, 0.232, 0.4032], ["C", "2i", 0.4588, 0.7362, 0.1911], ["C", "2i", 0.4566, 0.5762, 0.3195], ["H", "2i", -0.0068, 0.5081, 0.3794], ["H", "2i", 0.0419, 0.1926, 0.16], ["H", "2i", 0.0273, 0.993, 0.8396], ["H", "2i", 0.0509, 0.1191, 0.3927], ["H", "2i", 0.1181, 0.7994, 0.4897], ["H", "2i", 0.1127, 0.5804, 0.7166], ["H", "2i", 0.2023, 0.3004, 0.556], ["H", "2i", 0.2091, 0.7818, 0.9163], ["H", "2i", 0.2326, 0.0722, 0.5804], ["H", "2i", 0.2234, 0.2516, 0.874], ["H", "2i", 0.2778, 0.9246, 0.2804], ["H", "2i", 0.3632, 0.3419, 0.0856], ["H", "2i", 0.3195, 0.595, 0.395], ["H", "2i", 0.395, 0.4301, 0.6439], ["H", "2i", 0.4227, 0.0238, 0.1179], ["H", "2i", 0.4243, 0.7752, 0.5508], ["H", "2i", 0.425, 0.5971, 0.7897], ["H", "2i", 0.4356, 0.0668, 0.7504], ["H", "2i", 0.4659, 0.123, 0.3631], ["P", "2i", 0.2345, 0.6853, 0.1299], ["O", "2i", 0.0255, 0.7899, 0.1586], ["O", "2i", 0.0825, 0.8771, 0.8295], ["O", "2i", 0.2302, 0.3339, 0.1514], ["O", "2i", 0.3152, 0.702, 0.9832], ["O", "2i", 0.3496, 0.2729, 0.9034]], "relaxed_in": "r²SCAN+rVV10", "starting_structure": "a measured one from the Crystallography Open Database"}, "values": {"filled_shells": {"C 2p": {"electrons_per_atom": 3.0, "centre_eV": -4.48, "lower_mark_eV": -8.7, "upper_mark_eV": -1.6}, "H 1s": {"electrons_per_atom": 0.6, "centre_eV": -5.26, "lower_mark_eV": -10.0, "upper_mark_eV": -2.0}, "P 3p": {"electrons_per_atom": 1.6, "centre_eV": -5.28, "lower_mark_eV": -9.4, "upper_mark_eV": -1.5}, "O 2p": {"electrons_per_atom": 4.9, "centre_eV": -3.89, "lower_mark_eV": -8.4, "upper_mark_eV": -1.1}}, "shares_within_0.3_eV_of_the_valence_band_top_percent": {"O 2p": 46, "C 2p": 37, "P 3p": 6, "H 1s": 6, "the rest": 5}, "shares_within_0.3_eV_of_the_conduction_band_bottom_percent": {"H 1s": 37, "C 2p": 14, "P 3p": 8, "O 2p": 4, "the rest": 37}, "shares_of_the_highest_filled_state_percent": {"O 2p": 45, "C 2p": 39, "P 3p": 6, "H 1s": 5, "the rest": 5}, "shares_of_the_lowest_empty_state_percent": {"H 1s": 39, "C 2p": 14, "P 3p": 6, "O 2p": 3, "the rest": 37}}, "ground_state": {"method": "r²SCAN+rVV10", "program": "our DFT code", "energy_above_hull_meV_per_atom": 111, "magnetic_order": "none"}, "notes_on_the_results": {"notes": ["The remaining notes are on the crystal's structure and ground state.", "Its volume ends 7% smaller than in the measured structure from which it began. The calculation leaves out thermal and zero-point expansion."]}, "run_times": {"this_property": ["Our DFT code, r²SCAN+rVV10 single point with density of states (68 atoms, 48 k-points, 432-point k-mesh for the density of states): 2.0 min on 16 vCPUs (AMD EPYC)."]}}